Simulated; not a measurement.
{"formula": "SrZrPd2", "space_group": "P4/mmm", "property": "relaxed structure and formation energy", "method": {"name": "r²SCAN", "program": "dft", "known_error": "On alloys and other crystals with few anions or none in our tests, it missed measured formation enthalpies by 0.05 eV per atom and volumes by 1.5% on average. Its competing phases and elements may have used any of our builds. Put on one zero, their energies agreed within 0.13 meV per atom in nine of ten, but about one magnetic run in fifty ended in another state."}, "notes": ["A learned potential took the relaxation's first steps, and DFT finished it. No distortion of lower symmetry was looked for, except any that an order of spins or orbitals brings, so the crystal may be unstable against one.", "The hull is built from a list of measured and predicted phases of these elements, in the same method. Most of those were relaxed by a learned potential and then loosely by DFT, which in a few left the potential's cell as it was.", "In our tests the cohesive energies of 22 transition metals missed by 0.4 eV per atom on average, and a compound carries its elements' errors in proportion.", "The states at the Fermi level are averaged over about 0.1 eV.", "Our list of phases has no other structure of this formula, so none was compared."], "structure": {"cell": {"a": 3.445, "c": 7.445}, "sites": [["Sr", "1a", 0, 0, 0], ["Zr", "1b", 0, 0, 0.5], ["Pd", "2h", 0.5, 0.5, 0.3087]], "relaxed_in": "r²SCAN", "before_relaxation": {"source": "a calculated one from the Alexandria database", "space_group": "P4/mmm", "cell": {"a": 3.458, "c": 7.513}, "sites": [["Sr", "1a", 0, 0, 0], ["Zr", "1b", 0, 0, 0.5], ["Pd", "2h", 0.5, 0.5, 0.3069]]}}, "values": {"formation_energy_eV_per_atom": -0.614, "energy_above_hull_meV_per_atom": 40, "cohesive_energy_eV_per_atom": 4.54, "band_gap_eV": 0.0, "states_at_fermi_level_per_eV_per_atom": 0.59, "unenhanced_sommerfeld_coefficient_mJ_per_K2_per_mol_of_atoms": 1.38, "density_g_per_cm3": 7.36, "volume_Å3_per_atom": 22.08, "magnetic_order": "none", "dimensions_of_bonding": 3, "is_polar": false, "nearest_neighbours_Å": {"Zr–Pd": 2.82, "Sr–Pd": 3.35}, "neighbours": {"Sr": "8 Pd at 3.35 Å, 4 Sr at 3.44 Å and 2 Zr at 3.72 Å", "Zr": "8 Pd at 2.82 Å, 4 Zr at 3.44 Å and 2 Sr at 3.72 Å", "Pd": "4 Zr at 2.82 Å, 5 Pd (1 at 2.85 and 4 at 3.44 Å) and 4 Sr at 3.35 Å"}, "lowest_mixture_of_other_formulas": [{"formula": "Zr7Pd10", "space_group": "Cmce", "share_of_atoms": 0.472, "formation_energy_eV_per_atom": -0.75, "structure_is_by_analogy": true}, {"formula": "Sr3Pd2", "space_group": "R-3", "share_of_atoms": 0.417, "formation_energy_eV_per_atom": -0.538, "structure_is_by_analogy": true}, {"formula": "ZrPd", "space_group": "Cmcm", "share_of_atoms": 0.111, "formation_energy_eV_per_atom": -0.68, "structure_is_from": "the Materials Project"}], "energy_above_that_mixture_meV_per_atom": 40}, "notes_on_the_results": {"notes": ["The formation energy is relative to fcc Sr (ferromagnetic in r²SCAN, unlike the real metal; the moments lower that metal by about 8 meV per Sr atom), ω-Zr (lower in r²SCAN than its usual form) and fcc Pd (ferromagnetic in r²SCAN, unlike the real metal; the moments lower that metal by about 10 meV per Pd atom).", "No lower state came from starting with parallel or opposed spins."]}, "run_times": {"relaxation_and_ground_state": ["The learned potential PET-MAD, first guess at the structure, which DFT may not use (4 atoms): 10 s on 4 vCPUs (Intel Xeon).", "r²SCAN single point, 11 runs: from 5 s (4 atoms, 384 k-points, light settings) to 18 s (8 atoms, 192 k-points, spin-polarised, light settings) on 4 vCPUs, summing to 2.0 min.", "r²SCAN relaxation (4 atoms, 432 k-points, 4 steps): 10 s on 4 vCPUs (AMD EPYC).", "r²SCAN relaxation (4 atoms, 2,352 k-points, 5 steps): 12 s on 16 vCPUs (AMD EPYC).", "r²SCAN single point with band energies (4 atoms, 486 k-points, bands at 228 k-points): 14 s on 4 vCPUs (Intel Xeon).", "Together these used 13 vCPU-minutes."]}}